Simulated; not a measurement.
{"series": "XPS lines: B in place of the Si on the dangling bonds in a stack of SiO₂ on strained Si₀.₇₅Ge₀.₂₅(110)", "what_changes": "the site. The atom with the hole differs too, as each member says", "about": "These values are gathered from the members' own records, and the series may have further members that aren't given here. A pair of members is compared in the methods that have both. The methods disagree on it if two put it in opposite orders, each by more than any stated margin, and it's otherwise too close to tell if one is within that margin. Signs are counted likewise. A percentage is null where the mean size is within the margin. Agreement between methods doesn't show that they're right.", "quantities": [{"quantity": "the change that the defect makes in an atom's O 1s binding energy, in eV, with the defect in charge 0", "methods_and_checks": ["XPS binding energies by ΔSCF in VASP 6.6.1, with plane waves to 420 eV and PAW potentials, in the screened hybrid HSE06, the meta-GGA r²SCAN and the GGA PBEsol, each self-consistent. A binding energy is the total energy with one core electron taken from one atom, less the ground state's, with the atoms held. The valence electrons relax about the hole. The hole is spherical and has no spin, and the other core electrons are frozen, so there are no multiplets, spin–orbit splittings, satellites or widths. The structures were relaxed beforehand in our DFT code's HSE06. The runs have the one k-point (¼, ¼, ¼). The electron leaves the cell, and the hole's periodic images are removed by this study's own solution of Komsa and Pasquarello's model, with the layers' calculated optical permittivities. That leaves a lone hole at its nearest interface, with the thick layer on each side going on for ever, and with any layer of under 8.5 Å between them as it is. No layer has free carriers. The defect has the lowest form that a search found near its site, from starts that were built by rule or proposed by learned potentials. It's named as it was built, and its bonds show what it became. Only a few of the added and near atoms have a hole. Most near ones were picked for a bond to an added atom or for the largest change of their potential in our DFT code, so they aren't typical. Each charge has the spin that a search for lower electronic states found in our DFT code, and keeps it with the hole. Of the charges that stayed at the defect, those given are up to three that HSE06 has lowest as the Fermi level crosses the gap of Si₀.₇₅Ge₀.₂₅, with the one at its top, and the neutral one of a bare O vacancy. None under −4 was tried, and those over +4 only for some impurities and added protons. The defect's own images are removed by that model too, with static permittivities, and its cell is lined up with the clean stack at the far atoms. Each binding energy is calculated as a difference from the same line in a gas, and put on an absolute scale by the measured O 1s at 539.9 eV in H₂O (as given in Huang, J. Chem. Theory Comput., 20, 7990, 2024). A shift uses no measured value. The valence edge of Si₀.₇₅Ge₀.₂₅ is its bulk's, at the layer's middle in the clean stack, in each functional's own bands, and a crystal's includes spin–orbit coupling. Its distance from this cell's last filled level is our DFT code's, with r²SCAN's for PBEsol. A measurement from the Fermi level is higher by that level's height over the edge. Against measurements, this study's HSE06 values (r²SCAN's at metals) were off on average by 0.32 eV (28.4%) in 55 shifts of atoms at interfaces or defects (with the right sign in 50 of the 51 of 0.3 eV or more), 0.33 eV (12.1%) in 16 shifts between layers (with the right sign in 16 of the 16 of 0.3 eV or more) and 0.42 eV (42% of a typical shift of 1 eV) in 38 lines counted from another element's or from a metal's Fermi level. Our marks are 25% with nine right signs in ten for each of the first two groups, and 0.5 eV for the third. By those, the first misses. Without GeO₂'s values, whose miss led us to change Ge's PAW file, the first group was 0.29 eV (26.6%) off, and the first misses. 49 more measured values have no calculated one. A measured peak's assignment to a bonding is itself often inferred, and some were measured on another shell, as Ga's and Ge's 3d. Of the shifts in the first two groups, O's 12 were 0.50 eV (32.1%) off. As a test of the frozen core, HSE06's shifts between gas molecules were set against all-electron ΔSCF in PySCF: O 1s was, on average over 15 shifts, 0.02 eV (1%) off. Each value is one atom's, in one small model, and atoms of one bonding differ by a few tenths of an eV in a glass. The core is frozen but for the hole."], "members": [{"member": "a dangling bond on Si, backed by three O, with B in place of the Si (built at H127 and Si126), 4.1 Å into the amorphous SiO₂ from interface 2: O204, bonded to the added B, with bonds to one B and one Si", "HSE06": 0.3, "r²SCAN": 0.29, "PBEsol": 0.29}, {"member": "a dangling bond on Si, backed by three O, with B in place of the Si (built at H127 and Si126), 4.1 Å into the amorphous SiO₂ from interface 2: O208, bonded to the added B, with bonds to one B and one Si", "HSE06": 0.26, "r²SCAN": 0.24, "PBEsol": 0.24}, {"member": "a dangling bond on Si, backed by two O and one Si, with B in place of the Si (built at H123 and Si122), 1.1 Å into the amorphous SiO₂ from interface 1: O228, bonded to the added B, with bonds to one B and one Si", "HSE06": 0.36, "r²SCAN": 0.33, "PBEsol": 0.36}], "agreement": {"margin": 0.1, "all methods": {"on_each_member's_sign": {"agree": 3, "disagree": 0}, "on_each_pair's_order": {"agree": 0, "disagree": 0, "too_close_to_tell": 3}}, "r²SCAN against HSE06": {"on_each_member's_sign": {"agree": 3, "disagree": 0}, "on_each_pair's_order": {"agree": 0, "disagree": 0, "too_close_to_tell": 3}, "mean_difference": -0.02, "mean_absolute_difference_as_percent_of_the_mean_size": 6.5, "mean_absolute_difference_in_changes_between_members_as_percent_of_their_mean_size": null}, "PBEsol against HSE06": {"on_each_member's_sign": {"agree": 3, "disagree": 0}, "on_each_pair's_order": {"agree": 0, "disagree": 0, "too_close_to_tell": 3}, "mean_difference": -0.01, "mean_absolute_difference_as_percent_of_the_mean_size": 3.3, "mean_absolute_difference_in_changes_between_members_as_percent_of_their_mean_size": null}}}]}